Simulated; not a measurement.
{"formula": "ZrTi2Rh2In3", "space_group": "Amm2", "property": "plasma frequency and Fermi velocity", "method": {"name": "r²SCAN", "program": "The DFT code and BoltzTraP2 26.3.1", "known_error": "In our tests on 28 metals, its plasma frequencies missed the measured ones by 13% in the median and were mostly too high, most of all in the magnets Fe and FeSn, at 1.7 and 2.6 times the measured."}, "notes": ["BoltzTraP2 interpolated the bands from 616 irreducible k-points. The sums over the Fermi surface are at 300 K, without spin–orbit coupling. The plasma frequency is Drude's, unscreened. All electrons are taken to have one mean free path λ, which isn't calculated. Correlations that make electrons heavier are left out."], "values": {"plasma_frequency_eV": 2.76, "rms_fermi_velocity_1e5_m_per_s": 3.88, "resistivity_times_mean_free_path_1e-16_ohm_m2": 27.1, "lowest_plasma_frequency_eV": 1.91, "highest_plasma_frequency_eV": 3.9, "resistivity_times_mean_free_path_along_best_axis_1e-16_ohm_m2": 14.7, "resistivity_times_mean_free_path_along_worst_axis_1e-16_ohm_m2": 50.6}, "structure": {"cell": {"a": 3.162, "b": 12.727, "c": 7.336}, "sites": [["Zr", "2a", 0, 0, 0], ["Ti", "4d", 0, 0.2101, 0.3669], ["Rh", "4e", 0.5, 0.1709, 0.0815], ["In", "2b", 0.5, 0, 0.3501], ["In", "4e", 0.5, 0.12, 0.6947]], "relaxed_in": "r²SCAN", "starting_structure": "a calculated one from the Open Quantum Materials Database"}, "ground_state": {"method": "r²SCAN", "program": "dft", "energy_above_hull_meV_per_atom": 22, "magnetic_order": "none"}, "notes_on_the_results": {"notes": ["The plasma frequency is 3.90 eV along a, 1.98 along c and 1.91 along b, with a root mean square of 2.76. On their own k-mesh, these sums have 0.36 states per eV and atom at the Fermi level.", "The resistivity times λ is 14.7 × 10⁻¹⁶ Ω m² along a, 44.1 along c and 50.6 along b, with a harmonic mean of 27.1."]}, "run_times": {"this_property": ["r²SCAN single point with band energies (8 atoms, 288 k-points, bands at 100 k-points): 31 s on 4 vCPUs (AMD EPYC).", "r²SCAN single point with band energies, 4 runs (8 atoms, 288 k-points): from 14 s (bands at 240 k-points) to 20 s (bands at 320 k-points) on 16 vCPUs (AMD EPYC), summing to 71 s.", "BoltzTraP2, band interpolation and Boltzmann transport, 3 runs (8 atoms, 5 bands): from 4 s (100 irreducible k-points) to 7 s (616 irreducible k-points) on 4 vCPUs (AMD EPYC), summing to 16 s.", "Together these used 22 vCPU-minutes."]}}